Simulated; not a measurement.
{"formula": "RuPdZnGa", "space_group": "Pmmm", "property": "orbital make-up of the electronic states", "method": {"name": "r²SCAN, with Löwdin's projections of the states", "program": "our DFT code", "known_error": "In our tests on 61 crystals, our DFT code and VASP agreed within 0.05 eV on a centre and 1 point on a share nine times in ten, but another choice of orbitals often changes a share by 10 to 60% of itself, and typically moves a centre by 0.1 eV, or by 0.3 for an early metal's d and 0.7 for a metal's p."}, "notes": ["Our DFT code projects the states on free atoms' orbitals, made orthogonal by Löwdin's method, and our own script averages over energy, so counts and shares are approximate.", "A shell's centre is the mean energy of the middle 80% of its filled states, over all its element's atoms, and its marks are the means around their 10% and 90% points. Its count includes its share of the bonds, so a formally empty shell has one too.", "In our tests against measurement (in arXiv:1505.05245 and arXiv:2007.11150), r²SCAN put the d states of Zn and Cd 1.6 to 3.2 eV too high.", "Energies are from the Fermi level, and states are counted down to −12 eV, or −17 for Zn 3d, Ga 4s and Ga 4p. A shell may have gaps between its marks, so its centre is a mean and needn't be a level. Weight in a distant band can pull a mark far out, and the centre too.", "Densities of states are of both spins, and are converged to about 5%, except beside narrow peaks and in dips. Those at the Fermi level are averaged over about 0.1 eV, so beside a steep edge they take in its tail.", "The rest of the states lies in shells that aren't named, such as most elements' outer s, or in no orbital, as between the atoms. Most metals' empty p shells aren't projected on, so their neighbours' counts and shares take in part of that weight."], "values": {"filled_shells": {"Ru 4d": {"electrons_per_atom": 7.7, "centre_eV": -1.87, "lower_mark_eV": -4.9, "upper_mark_eV": -0.5}, "Pd 4d": {"electrons_per_atom": 9.4, "centre_eV": -3.34, "lower_mark_eV": -5.5, "upper_mark_eV": -1.4}, "Zn 3d": {"electrons_per_atom": 10.0, "centre_eV": -7.08, "lower_mark_eV": -7.4, "upper_mark_eV": -6.1}, "Ga 4s": {"electrons_per_atom": 1.1, "centre_eV": -7.26, "lower_mark_eV": -9.2, "upper_mark_eV": -2.7}, "Ga 4p": {"electrons_per_atom": 2.3, "centre_eV": -3.94, "lower_mark_eV": -7.3, "upper_mark_eV": -1.2}}, "states_at_the_fermi_level_per_eV_per_atom": 0.33, "mean_states_per_eV_per_atom_in_ranges_from_the_fermi_level": {"−1.5 to 0 eV": 0.95, "−0.3 to 0 eV": 0.47, "0 to 0.3 eV": 0.26, "0 to 1.5 eV": 0.27}, "shares_at_the_fermi_level_percent": {"Ru 4d": 67, "Ga 4p": 10, "Pd 4d": 9, "Zn 3d": 2, "Ga 4s": 1, "the rest": 11}, "states_at_the_fermi_level_per_eV_per_atom_of_its_element": {"Ru 4d": 0.9, "Pd 4d": 0.13, "Zn 3d": 0.025, "Ga 4s": 0.015, "Ga 4p": 0.13}}, "structure": {"cell": {"a": 3.113, "b": 4.138, "c": 4.252}, "sites": [["Ru", "1a", 0, 0, 0], ["Pd", "1g", 0, 0.5, 0.5], ["Zn", "1d", 0.5, 0, 0.5], ["Ga", "1f", 0.5, 0.5, 0]], "relaxed_in": "r²SCAN", "starting_structure": "a calculated one from the Alexandria database"}, "ground_state": {"method": "r²SCAN", "program": "our DFT code", "energy_above_hull_meV_per_atom": 19, "magnetic_order": "none"}, "notes_on_the_results": {"notes": ["Within 1.5 eV of the Fermi level the density of states, per eV and atom and averaged over about 0.1 eV, is highest (1.52) at −1.30 eV. Within 1.5 eV of the Fermi level it is lowest (0.15) at +0.70 eV."]}, "run_times": {"this_property": ["Our DFT code, r²SCAN single point with density of states (4 atoms, 792 k-points, 5,376-point k-mesh for the density of states): 42 s on 4 vCPUs (Intel Xeon)."]}}